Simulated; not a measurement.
{"formula": "Cd7ZnTe8", "space_group": "F-43m", "property": "Seebeck coefficient against doping and temperature", "of": {"carriers": "electrons"}, "method": {"name": "Boltzmann equation at a constant relaxation time, on r²SCAN's bands with spin–orbit coupling and without rVV10", "program": "The DFT code and BoltzTraP2 26.3.1", "known_error": "In our tests on 18 doped crystals with gaps under 1 eV in r²SCAN, it missed 76 measured coefficients by 24 μV/K in the median, and nine in ten by under 100."}, "notes": ["BoltzTraP2 interpolated the bands from 47 k-points that symmetry leaves distinct, and misses further points near the edges by about 1 meV.", "Each mass is that of one parabolic band with as many electrons and the same conductivity or Seebeck coefficient.", "While one sign of carrier conducts, the coefficient depends on how the relaxation time changes with energy, and not on its length. The second set of values has scattering in proportion to the density of states, which in doped crystals missed measurements by more, nearly always falling short, and sometimes had the wrong sign.", "The highest power factor is sought among the dopings of 10¹⁷ to 10²¹ per cm³ that give the coefficient the carriers' own sign, and leave the Fermi level within 0.5 eV of the gap.", "Doping only moves the Fermi level in the static crystal's bands, which is crude at 10²¹ per cm³. Phonon drag and polarons are left out, and whether the crystal can be so doped or so heated isn't calculated.", "The remaining notes are on the crystal's structure and ground state.", "Without spin–orbit coupling, a narrow gap in r²SCAN+rVV10 of a compound of Sb, Te, Hg or Tl can be too wide as well as too narrow.", "With spin–orbit coupling a gap in r²SCAN+rVV10 is usually too narrow, so it needn't be nearer the real one than the gap without."], "caution": "Some of these results are doubtful; see the notes after them.", "structure": {"cell": {"a": 12.924}, "sites": [["Cd", "4a", 0, 0, 0], ["Cd", "24g", 0.0015, 0.25, 0.25], ["Zn", "4b", 0.5, 0.5, 0.5], ["Te", "16e", 0.3804, 0.3804, 0.3804], ["Te", "16e", 0.8749, 0.8749, 0.8749]], "relaxed_in": "r²SCAN+rVV10", "starting_structure": "an ordered model of a disordered alloy, made by putting other elements into a structure from the Materials Project or the Crystallography Open Database and relaxing it with the learned potential PET-OMat"}, "values": {"net_doping_per_cm3": [1e+18, 1e+19, 1e+20, 1e+21], "seebeck_coefficient_microvolt_per_K": {"300 K": [-198, -65, null, null], "600 K": [-288, -122, null, null], "900 K": [-346, -168, null, null]}, "seebeck_coefficient_with_scattering_by_density_of_states_microvolt_per_K": {"300 K": [-147, -30, null, null], "600 K": [-227, -68, null, null], "900 K": [-279, -103, null, null]}, "conductivity_over_relaxation_time_1e18_per_ohm_m_s": {"300 K": [0.27, 2.3, null, null], "600 K": [0.24, 2.1, null, null], "900 K": [0.22, 2.0, null, null]}, "undoped_seebeck_coefficient_microvolt_per_K": {"600 K": -559, "900 K": -365}, "undoped_seebeck_coefficient_with_scattering_by_density_of_states_microvolt_per_K": {"600 K": -807, "900 K": -535}, "undoped_conductivity_over_relaxation_time_1e18_per_ohm_m_s": {"600 K": 0.00028, "900 K": 0.012}, "undoped_carriers_of_each_sign_per_cm3": {"600 K": 950000000000000.0, "900 K": 4.4e+16}, "fermi_level_above_the_conduction_band_bottom_eV": {"300 K": [0.02, 0.16, null, null], "600 K": [-0.04, 0.14, null, null], "900 K": [-0.11, 0.11, null, null]}, "conductivity_mass_in_electron_masses": {"300 K": [0.1, 0.12, null, null], "600 K": [0.12, 0.13, null, null], "900 K": [0.13, 0.14, null, null]}, "seebeck_mass_in_electron_masses": {"300 K": [0.094, 0.1, null, null], "600 K": [0.1, 0.11, null, null], "900 K": [0.11, 0.11, null, null]}, "highest_power_factor_over_relaxation_time_1e10_W_per_m_K2_s": {"300 K": 1.2, "600 K": 3.2, "900 K": 5.8}, "doping_at_that_power_factor_per_cm3": {"300 K": 3e+18, "600 K": 8e+18, "900 K": 2e+19}, "seebeck_coefficient_at_that_power_factor_microvolt_per_K": {"300 K": -134, "600 K": -135, "900 K": -134}, "gap_of_these_bands_eV": 0.97}, "ground_state": {"method": "r²SCAN+rVV10", "program": "dft", "energy_above_hull_meV_per_atom": 7, "magnetic_order": "none"}, "notes_on_the_results": {"notes": ["The bands have a gap of 0.97 eV, against a gap of 1.23 eV without spin–orbit coupling.", "Within 0.3 eV of their bottom, the conduction bands have minima at Γ (one valley).", "The undoped values hang on the gap, and the coefficient above all on the assumption that electrons and holes have the same relaxation time. At 600 and 900 K they hold only for a perfect crystal, since a real one's defects can outnumber so few carriers. At 600 K the coefficient can be tens of μV/K off, since the sums count no state over 18 kT from the Fermi level. At 300 K the gap is too wide for the sums to give them.", "A null Seebeck coefficient at one doping is where the Fermi level would lie over 0.5 eV beyond the gap, which wasn't calculated.", "The remaining notes are on the crystal's structure and ground state.", "The ground state's band edges weren't searched for again with spin–orbit coupling, so its gap with that may be too wide."]}, "run_times": {"this_property": ["r²SCAN single point, 2 runs (16 atoms): 9 s (16 k-points) and 15 s (4×4×4 k-mesh) on 4 vCPUs (AMD EPYC).", "r²SCAN single point with band energies, 2 runs (16 atoms, 16 k-points): 8 s (bands at 2 k-points) and 26 s (bands at 22 k-points) on 4 vCPUs (AMD EPYC).", "r²SCAN+SOC single point with band energies, 4 runs (16 atoms, 16 k-points): from 24 s (bands at 8 k-points) to 60 s (bands at 33 k-points) on 16 vCPUs (AMD EPYC), summing to 2.3 min.", "BoltzTraP2, band interpolation and Boltzmann transport (16 atoms, 24 bands, 47 irreducible k-points): 4 s on 4 vCPUs (AMD EPYC).", "BoltzTraP2, band interpolation and search for valleys (16 atoms, 24 bands, 47 irreducible k-points): 2 s on 4 vCPUs (AMD EPYC).", "Together these used 42 vCPU-minutes."]}}